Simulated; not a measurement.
{"step": "CHC* + O* → C2* + OH*", "face": "Mo(111)", "about": "Part of a network of reactions for the thermal atomic layer deposition of Mo on itself. The slab was cut from the crystal at rev-vdW-DF2's lattice (a = 3.149 Å), and is 9.7 Å thick, with its lowest 50% of atoms held. In rev-vdW-DF2 its surface energy is 8% above that of the lowest face that was tried, (110). In rev-vdW-DF2's tests of this slab with Cl, CO and an adatom, a finer k-mesh than the energies' moved an energy of adsorption by up to 0.03 eV (1.5%), a wider cell (where the site was the same) by 0.010 eV (0.6%), and more held layers by 0.06 eV (3.7%), where the percentages are of those energies' mean size.", "method": "Plane-wave PAW DFT in our DFT code. rev-vdW-DF2 made the structures and vibrations, from starts that learned potentials proposed, and r²SCAN+rVV10, optB88-vdW and RPBE are single points on those structures. optB88-vdW is close kin to rev-vdW-DF2, so their agreement shows little, and RPBE has no dispersion, so it binds large fragments too weakly. A star marks what is adsorbed. Each fragment is alone in its cell on a clean face, where a film that grows is crowded and rough. Energies are electronic, with no zero-point energy unless they say so. The slab is Mo84, with its lowest 42 atoms held, in a cell of 1.20 nm² by 25 Å, with a dipole correction. Its k-mesh is 2×2 shifted for structures and 3×3 shifted for energies, which are extrapolated from a Gaussian smearing of 0.2 eV. Each energy had a search for lower electronic states. rev-vdW-DF2's also tested for a magnet, and the other methods have spin only where it found one. Wavenumbers are with the slab held still, so by the reduced mass the stretch of a bond to one of its atoms is too low, by up to about half where that atom is much the lighter. Reactants and products are each at their lowest found, and apart, from runs that aren't among those timed here. Atoms count as bonded within 1.22 times the sum of their covalent radii plus 0.1 Å, and hollows of different stacking aren't told apart.", "search": "The learned potential PET-MAD began 18 scans and 40 guesses with the bonds half made, and refined the lowest, which it also tried at 24 other places. Another learned potential climbed from 32 copies of the lowest tops. DFT tried 1 of the lowest paths, and a lower one may exist. Moves between sites and conformers are taken to be faster than the step. One calculator jumped between all these structures, which is the likely cause of any warning on its trajectory's energy.", "known_errors": ["Against 15 barriers of small molecules on Ru, Rh, Ir and NiAl, derived from measurements (three are those of functionals that match molecular beams, one of them RPBE), the mean absolute error was 0.41 eV (46% of the mean size) in rev-vdW-DF2, 0.50 (55%) in r²SCAN+rVV10, 0.35 (39%) in optB88-vdW and 0.16 (18%) in RPBE. On average rev-vdW-DF2 put the 7 from the gas 0.56 eV (77%) too low, the 5 splittings on the surface 0.29 eV (31%) too low and the 3 recombinations 0.28 eV (22%) too high. In rev-vdW-DF2, 29 differences between them of over 0.2 eV (0.87 on average) were 58% off, and 86% had the right sign. So rev-vdW-DF2 missed our pass mark (0.2 eV and 25%, with differences under 50% off and 85% right in sign). RPBE met it. Trends between faces are barely tested. No measured case had a halogen, a precursor or a large ligand, or was on Mo or a silicide.", "A random 162 steps were searched again on PET-MAD alone, about three times as hard and from another seed. In rev-vdW-DF2 its top was over 0.1 eV lower (about 14% of a typical barrier) in 24, and that much higher in 11. Only 10 of the lower ones were converged saddles that lead to the products, and those were at most 0.5 eV lower.", "As a test of the program alone, VASP made r²SCAN+rVV10 single points on the same structures for 1099 steps of smaller fragments without spin. Its barriers differed from our DFT code's by a mean 0.004 eV (0.6% of their mean size), and by at most 0.03."], "outcome": "The top is a saddle that was converged on DFT's forces, with a negative curvature along its mode. DFT relaxations from its two sides gave the structures before and after it. Those could stop at 0.05 eV/Å, so either may be a shelf and no true minimum.", "top_above_the_reactants_eV": {"rev-vdW-DF2": 0.93, "r²SCAN+rVV10": 0.94, "optB88-vdW": 0.97, "RPBE": 0.8, "range": "0.17 eV, 19% of their mean size (0.04 eV without RPBE)"}, "reaction_energy_eV": {"rev-vdW-DF2": 0.32, "r²SCAN+rVV10": 0.27, "optB88-vdW": 0.28, "RPBE": 0.08, "range": "0.24 eV, 101% of their mean size (0.05 eV without RPBE)", "signs": "agree"}, "rates": {"about": "By transition-state theory, at kT/h over the highest in free energy of the top and the two sides, with no tunnelling, diffusion or count of equivalent paths. Where two fragments meet, a constant is per site, and is to be multiplied by both coverages. The adsorbate's atoms vibrate harmonically on a rigid slab, with imaginary modes and those under 50 cm⁻¹ raised to that, which understates the entropy of what is loosely bound.", "°C": [200, 300, 400], "forward": {"rev-vdW-DF2_zero_point_change_to_the_top_eV": -0.09, "rev-vdW-DF2_prefactor_over_the_top_at_300_°C_per_s": "6.4e+12", "log10_rate_constant_per_s": {"rev-vdW-DF2": [3.8, 5.4, 6.5], "r²SCAN+rVV10": [3.7, 5.3, 6.5], "optB88-vdW": [3.4, 5.1, 6.2], "RPBE": [5.2, 6.6, 7.5], "range": [1.8, 1.5, 1.3], "range_without_RPBE": [0.4, 0.3, 0.3]}}, "backward": {"rev-vdW-DF2_zero_point_change_to_the_top_eV": -0.11, "rev-vdW-DF2_prefactor_over_the_top_at_300_°C_per_s": "1.8e+12", "log10_rate_constant_per_s": {"rev-vdW-DF2": [6.9, 7.9, 8.5], "r²SCAN+rVV10": [6.4, 7.4, 8.1], "optB88-vdW": [6.1, 7.2, 7.9], "RPBE": [5.8, 6.9, 7.7], "range": [1.1, 1.0, 0.8], "range_without_RPBE": [0.8, 0.7, 0.6]}}}, "in_rev-vdW-DF2": {"apart": {"CHC*": "C to 4 Mo (×2)", "O*": "O to 4 Mo", "C2*": "C to 4 Mo (×2)", "OH*": "O to 2 Mo"}, "along_the_path": {"before": {"eV_against_the_top_on_the_structures_mesh": -0.74, "parting_C2–H3_Å": 1.14, "forming_H3–O4_Å": 2.65, "bonded": "C to 4 Mo (×2); O to 2 Mo"}, "top": {"eV_against_the_top_on_the_structures_mesh": 0.0, "parting_C2–H3_Å": 1.42, "forming_H3–O4_Å": 1.35, "bonded": "C to 4 Mo (×2); H to 1 Mo; O to 2 Mo"}, "after": {"eV_against_the_top_on_the_structures_mesh": -0.69, "parting_C2–H3_Å": 2.56, "forming_H3–O4_Å": 0.98, "bonded": "C to 4 Mo (×2); O to 2 Mo"}}, "at_the_top": {"bonds_to_the_slab_Å": {"C1–Mo(s)": [2.12, 2.16, 2.2, 2.21], "C2–Mo(s)": [2.21, 2.24, 2.32, 2.37], "H3–Mo(s)": [2.16], "O4–Mo(s)": [2.02, 2.06]}, "own_bonds_Å": {"C1–C2": 1.44}, "bader_charge_e": -2.44, "bader_charges_e": {"C1": -0.89, "C2": -0.84, "H3": 0.32, "O4": -1.03}, "work_function_eV": {"clean": 4.27, "with_it": 4.41}, "d_band_centre_of_the_bonded_atoms_when_clean_eV": -0.17, "largest_move_of_a_slab_atom_Å": 0.22, "wavenumbers_cm-1": "1456i 241 319 401 447 475 515 525 561 1063 1119 1219", "structure_Å": "C1 0.00 0.00 0.44; C2 0.01 1.43 0.58; H3 -1.25 1.40 1.23; O4 -2.44 0.76 1.18; Mo(s) -0.44 0.86 -1.54; Mo(s) 0.49 -1.72 -0.69; Mo(s) 2.08 0.42 0.05; Mo(s) -1.98 -0.95 0.13; Mo(s) 1.35 2.86 -0.66; Mo(s) -1.18 3.21 0.05; Mo(s) -3.04 1.35 -0.65"}}, "run_times": ["a search for a fragment's poses with the learned potential PET-MAD (87 atoms): 126 s on 16 vCPUs (AMD EPYC).", "a search for a step's saddles with the learned potential PET-MAD (88 atoms): 334 s on 16 vCPUs (AMD EPYC).", "rev-vdW-DF2 search for a saddle and its ends in our DFT code, with the learned potential PET-MAD choosing the steps (88 atoms): 648 s on 16 vCPUs (AMD EPYC).", "rev-vdW-DF2 relaxation of a slab in our DFT code (84 atoms): 71 s on 16 vCPUs (Intel Xeon).", "rev-vdW-DF2 single point on a slab in our DFT code, with a search for lower electronic states, 3 runs (84 to 88 atoms): 55 to 929 s each on 16 vCPUs (AMD EPYC, Intel Xeon).", "r²SCAN+rVV10 single point on a slab in our DFT code, with a search for lower electronic states, 2 runs (84 to 88 atoms): 183 to 252 s each on 16 vCPUs (AMD EPYC).", "optB88-vdW single point on a slab in our DFT code, with a search for lower electronic states, 2 runs (84 to 88 atoms): 72 to 81 s each on 16 vCPUs (AMD EPYC, Intel Xeon).", "RPBE single point on a slab in our DFT code, with a search for lower electronic states, 2 runs (84 to 88 atoms): 86 to 168 s each on 16 vCPUs (Intel Xeon).", "searches for saddles and their ends with a learned potential, and not DFT (88 atoms): 25 s on one shared H100.", "rev-vdW-DF2 force constants of an adsorbate by finite differences in our DFT code (88 atoms): 730 s on 16 vCPUs (AMD EPYC)."]}